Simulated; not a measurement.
{"formula": "Zr4SnS8", "space_group": "R-3m", "property": "plasma frequency and Fermi velocity", "method": {"name": "r²SCAN", "program": "The DFT code and BoltzTraP2 26.3.1", "known_error": "In our tests on 28 metals, its plasma frequencies missed the measured ones by 13% in the median and were mostly too high, most of all in the magnets Fe and FeSn, at 1.7 and 2.6 times the measured."}, "notes": ["BoltzTraP2 interpolated the bands from 198 irreducible k-points. The sums over the Fermi surface are at 300 K, without spin–orbit coupling. The plasma frequency is Drude's, unscreened. All electrons are taken to have one mean free path λ, which isn't calculated. Correlations that make electrons heavier are left out."], "values": {"plasma_frequency_eV": 2.58, "rms_fermi_velocity_1e5_m_per_s": 3.88, "resistivity_times_mean_free_path_1e-16_ohm_m2": 29.8, "lowest_plasma_frequency_eV": 0.55, "highest_plasma_frequency_eV": 3.14, "resistivity_times_mean_free_path_along_best_axis_1e-16_ohm_m2": 20.2, "resistivity_times_mean_free_path_along_worst_axis_1e-16_ohm_m2": 619}, "structure": {"cell": {"a": 7.28, "c": 20.547}, "sites": [["Zr", "3a", 0, 0, 0], ["Zr", "9e", 0.5, 0, 0], ["Sn", "3b", 0, 0, 0.5], ["S", "6c", 0, 0, 0.2621], ["S", "18h", 0.1669, 0.8331, 0.0744]], "relaxed_in": "r²SCAN", "starting_structure": "a calculated one from the Alexandria database"}, "ground_state": {"method": "r²SCAN", "program": "dft", "energy_above_hull_meV_per_atom": 65, "magnetic_order": "none"}, "notes_on_the_results": {"notes": ["The plasma frequency is 3.14 eV in the ab plane and 0.55 along c, with a root mean square of 2.58. On their own k-mesh, these sums have 0.41 states per eV and atom at the Fermi level.", "The resistivity times λ is 20.2 × 10⁻¹⁶ Ω m² in the ab plane and 619 along c, with a harmonic mean of 29.8."]}, "run_times": {"this_property": ["r²SCAN single point with band energies, 5 runs (13 atoms, 196 k-points): from 7 s (bands at 32 k-points) to 23 s (bands at 320 k-points) on 16 vCPUs (AMD EPYC), summing to 76 s.", "BoltzTraP2, band interpolation and Boltzmann transport, 3 runs (13 atoms, 5 bands): from 2 s (85 irreducible k-points) to 3 s (32 irreducible k-points) on 4 vCPUs (AMD EPYC), summing to 7 s.", "Together these used 21 vCPU-minutes."]}}